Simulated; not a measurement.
{"formula": "Ni2IrPd", "space_group": "P4/mmm", "property": "electric field gradients and quadrupole couplings", "method": {"name": "r²SCAN", "program": "our DFT code", "known_error": "These runs use our DFT code's usual PAW data, as the ground state did."}, "notes": ["The gradients are for atoms at rest. Vzz is the tensor's principal value of largest size. A coupling is the size of eQVzz/h, for the isotope's tabulated quadrupole moment Q (Stone, IAEA, INDC(NDS)-0833, 2021).", "Spin–orbit coupling is left out, which can move the gradients at and beside Ir. In our tests it moved some heavy elements' by next to nothing, and Bi's in Bi₂Se₃ by over half.", "The gradients are those of the magnetic state, whose order, uneven filling of the orbitals or slight distortion can give a site a gradient or an asymmetry that the structure's symmetry forbids. Where it makes a site's atoms differ, the largest is given. An NQR line leaves out the hyperfine field of that order, which would split it.", "The remaining notes are on the crystal's structure and ground state.", "r²SCAN can give a metal moments that are too large, or that the real one lacks, and can choose the wrong order."], "caution": "Some of these results are doubtful; see the notes after them.", "structure": {"cell": {"a": 2.668, "c": 7.121}, "sites": [["Ni", "2g", 0, 0, 0.2433], ["Ir", "1c", 0.5, 0.5, 0], ["Pd", "1d", 0.5, 0.5, 0.5]], "relaxed_in": "r²SCAN", "starting_structure": "a calculated one from the Alexandria database"}, "values": {"sites": {"Ni": {"Vzz_1e21_V_per_m2": 1.77, "asymmetry": 0.0, "isotope": "61Ni", "quadrupole_coupling_size_MHz": 6.94, "highest_NQR_line_MHz": 3.47}, "Ir": {"Vzz_1e21_V_per_m2": 7.12, "asymmetry": 0.0, "Vzz_axis": "along c", "isotope": "191Ir", "quadrupole_coupling_size_MHz": 141, "highest_NQR_line_MHz": 70.3}, "Pd": {"Vzz_1e21_V_per_m2": 1.4, "asymmetry": 0.0, "isotope": "105Pd", "quadrupole_coupling_size_MHz": 22.3, "highest_NQR_line_MHz": 6.68}}}, "ground_state": {"method": "r²SCAN", "program": "our DFT code", "energy_above_hull_meV_per_atom": 55, "magnetic_order": "antiferromagnetic"}, "notes_on_the_results": {"notes": ["By Löwdin's projections in our DFT code, Ir's d orbitals hold 7.98 electrons, and dxy + dx²−y² − (dxz + dyz)/2 − dz² is −0.06, with z along the axis of Vzz. These counts move charge from anions to cations, so they compare only between sites with like neighbours, and to about 0.03 electron. A positive imbalance makes Vzz more positive, but uneven p orbitals, which aren't counted, often outweigh it.", "The gradient at Pd is what is left of large parts that cancel. In our repeats of gradients over 0.3 × 10²¹ V/m² that passed our other checks, our DFT code's and VASP's sizes differed by over a quarter at 3 of 36 sites of Pd.", "The gradient at Ir is less sure than the known error says.", "The gradient at Ni is less sure than the known error says. In our repeats of gradients over 0.3 × 10²¹ V/m² that passed our other checks, our DFT code's and VASP's sizes differed by over a quarter at 17 of 48 sites of Ni, against 4% of the sites of most other elements.", "At Ni and Pd, a coarser mesh of k-points may change the gradient by up to a quarter, or by 0.04 × 10²¹ V/m² where it is small."]}, "run_times": {"this_property": ["Our DFT code, r²SCAN single point with electric field gradients, 2 runs (8 atoms, 3,600 k-points, spin-polarised): 37 to 49 s each on 16 vCPUs (Intel Xeon).", "Our DFT code, r²SCAN search for the lowest filling of the orbitals with electric field gradients (8 atoms, 3,600 k-points, spin-polarised): 80 s on 16 vCPUs (Intel Xeon).", "Our DFT code, r²SCAN single point with electric field gradients on a coarser k-mesh as a check, 2 runs (8 atoms, 1,728 k-points, spin-polarised): 1.9 to 2.0 min each on 4 vCPUs (Intel Xeon).", "Our DFT code, r²SCAN search for the lowest filling of the orbitals with electric field gradients on a coarser k-mesh as a check (8 atoms, 1,728 k-points, spin-polarised): 2.4 min on 4 vCPUs (Intel Xeon).", "Our DFT code, r²SCAN single point (8 atoms, 2,028 k-points, spin-polarised): 30 s on 16 vCPUs (AMD EPYC).", "Together these used 77 vCPU-minutes."]}}